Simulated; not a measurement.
{"formula": "BaPt2P3", "space_group": "P2_1/c", "property": "refractive index and optical absorption", "method": {"name": "r²SCAN by independent particles, moved to HSE06's gap, without excitons, local fields, phonons or spin–orbit coupling", "program": "dft", "known_error": "In our tests on 54 crystals with direct gaps over 1.2 eV, it missed the refractive index measured below the gap by 3% on average, while Abbe numbers were about a quarter too high, and absorption near the edge was often only half the measured."}, "notes": ["If p, d or f levels of Pt form a band edge, spin–orbit coupling mixes them, which can brighten a weak or forbidden transition, though not one that parity forbids.", "The onsets share the error of HSE06's gap. In our tests on nine compounds of Pd, Pt or Ir without moments, none an oxide, fluoride or chloride, HSE06 missed the measured gap by 0.3 eV on average, either way.", "Coordinates of k are in the reciprocal axes of the conventional cell."], "caution": "The crystal's structure or ground state is in some doubt; see the notes after the results.", "structure": {"cell": {"a": 8.365, "b": 5.802, "c": 11.7, "beta": 106.78}, "sites": [["Ba", "4e", 0.2403, 0.0861, 0.3521], ["Pt", "2a", 0, 0, 0], ["Pt", "2b", 0.5, 0, 0], ["Pt", "4e", 0.3384, 0.5161, 0.1613], ["P", "4e", 0.0693, 0.1207, 0.5699], ["P", "4e", 0.2757, 0.6158, 0.5829], ["P", "4e", 0.4551, 0.1522, 0.1746]], "relaxed_in": "r²SCAN", "starting_structure": "a calculated one from the Materials Project"}, "values": {"refractive_index_at_long_wavelengths": 3.91, "electronic_permittivity": 15.3, "refractive_index_at_589_nm": 3.5, "refractive_index_at_589_nm_by_polarisation": {"at 4° from a": 3.37, "nearly perpendicular to the ab plane": 3.58, "along b": 3.6}, "birefringence_at_long_wavelengths": 0.644, "birefringence_at_589_nm": 0.236, "abbe_number": null, "onset_of_direct_absorption_at_1_per_μm_eV": 0.88, "onset_above_band_gap_eV": 0.41, "onset_of_direct_absorption_at_10_per_μm_eV": 1.05, "direct_absorption_at_589_nm_per_μm": 32, "efficiency_of_an_ideal_solar_cell_0.5_μm_thick_by_direct_absorption_percent": 10.0}, "ground_state": {"method": "r²SCAN", "program": "dft", "energy_above_hull_meV_per_atom": 0, "magnetic_order": "none"}, "notes_on_the_results": {"notes": ["Every transition is moved up by 0.29 eV, which makes the least direct gap 0.87 eV, as in HSE06. The band gap in HSE06 is 0.47 eV, and without phonons nothing is absorbed between the two.", "The transition across r²SCAN's least direct gap, at a point near k = (0.16, 0.46, 0.08), is weak: its Kane energy 2|p|²/m is 0.28 eV, as a mean over polarisations. That is summed over the 2 transitions within about 0.03 eV of the lowest. The first transition at that point whose mean Kane energy is 1 eV or more lies 1.54 eV higher.", "The polarisations' onsets lie close together: their spread, from where one reaches 1 per μm to where all do, is 0.04 eV.", "Up to 8 eV, the mean ε₂, smoothed, has peaks of 14 at 1.8 eV and 11 at 4.1 eV.", "Light of 589 nm lies above the direct gap, so the index there is the real part of a complex one, which we haven't tested and which can change fast with the wavelength. The mean index doesn't rise from 656 nm to 486, where it is 3.39 and 3.17, so it has no Abbe number.", "Sunlight (AM1.5G) offers 66.8 mA/cm² above the band gap of 0.47 eV, of which a film 500 nm thick on a mirror, with no reflection at its front, absorbs 52.1 by direct transitions. With only the radiative loss of a perfect absorber with that gap, a film's efficiency would be 10.0%.", "The remaining notes are on the crystal's structure and ground state.", "In r²SCAN, a gap as narrow as this crystal's is often half the real one, or less."]}, "run_times": {"this_property": ["HSE06 single point with band energies, 3 runs (24 atoms, 36 k-points): from 47 s (bands at 6 k-points) to 79 s (bands at 15 k-points) on 32 vCPUs (AMD EPYC), summing to 3.2 min.", "r²SCAN single point with independent-particle optics, 2 runs (24 atoms, 72 k-points): 29 s (1 k-point for the optics, 95 empty bands) and 31 min (161 empty bands) on 16 vCPUs (AMD EPYC).", "Together these used 10 vCPU-hours."]}}